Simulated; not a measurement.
{"formula": "YTi0.125V0.875O3", "space_group": "Pnma", "property": "random alloy", "of": {"alloy": "YTi1-xVxO3", "x": 0.875}, "method": {"name": "r²SCAN+U (U = 1 eV on V and 1.4 eV on Ti) on a special quasirandom cell of 80 atoms, at 0 K and without the entropy of mixing; the gap is HSE06's without spin–orbit coupling, from that cell's highest filled level to its lowest empty one", "program": "The DFT code, and icet 4.0 for the arrangement", "known_error": "In our tests on seven magnetic oxides of Ti or V, HSE06's gap was 0.9 to 2.2 eV wider than the measured one."}, "notes": ["The gap is that of one small arrangement, whose outermost levels may lie on a few atoms, so it can differ in a larger cell.", "In our tests two codes' mixing energies differed by up to 1.3 meV per atom, which here would be 0.06 eV in the interaction parameter.", "HSE06 can hold up the moments of an open d shell, and open a false gap in a compound that is really a metal, or make a real gap far too wide.", "r²SCAN+U can choose the wrong magnetic order for an end member, or give one to a crystal that really has none.", "The cell holds only 2 Ti atoms, so it is a rough stand-in for a random alloy.", "The distances are means over each shared site's 6 nearest atoms.", "The formation energy is relative to hcp Y (ferromagnetic in r²SCAN, unlike the real metal; the moments lower that metal by about 40 meV per Y atom), V's fitted energy, Ti's fitted energy and O₂'s fitted energy."], "caution": "Some of these results are doubtful; see the notes after them.", "values": {"band_gap_eV": 1.07, "mixing_energy_meV_per_atom": -3.1, "interaction_parameter_eV_per_shared_site": -0.142, "formation_energy_eV_per_atom": -3.329, "net_spin_moment_μB_per_atom": 0.37, "mean_sizes_of_spin_moments_in_atomic_spheres_μB": {"V": 1.6, "Ti": 0.09}, "density_g_per_cm3": 5.5, "volume_Å3_per_atom": 11.32, "volume_above_vegards_law_percent": 0.0, "mean_nearest_neighbour_distances_Å": {"Ti–O": 1.97, "V–O": 2.03}}, "structure": {"cell": {"a": 5.669, "b": 7.564, "c": 5.282}, "sites": [["Y", "4c", 0.0705, 0.25, 0.4811], [{"Ti": 0.125, "V": 0.875}, "4a", 0, 0, 0], ["O", "4c", 0.456, 0.25, 0.6142], ["O", "8d", 0.1913, 0.5571, 0.6926]], "relaxed_in": "r²SCAN+U", "starting_structure": "one between the relaxed YTiO3 and YVO3, both begun in the structure of YTiO3, which is a measured one from the Crystallography Open Database"}, "ground_state": {"method": "r²SCAN+U", "program": "dft", "energy_above_hull_meV_per_atom": 2}, "notes_on_the_results": {"notes": ["Among measured and predicted phases the hull is of YVO3 (Pnma) and Y2TiVO6 (P2_1/c), and lies 5 meV per atom below the end members in this structure, from which the mixing energy is taken.", "The cell's spins were started in the ferromagnetic order that was found for YVO3, but any on Ti as they lie in YTiO3, with its ions' orbitals filled as in the end members. No other start was tried, so a lower state may exist, and a real alloy's spins may be disordered. The mixing energy is taken from each end member's own lowest state, which for YTiO3 is ferromagnetic.", "A U can give moments to a compound with one d electron that really has none, as it does the metal SrVO₃, and VO₂, whose ions really pair. An end member here has similarly small moments, so the alloy's values may share that doubt.", "The structure is the supercell's average, in YTiO3's symmetry, and the atoms lie up to 0.13 Å from its sites. A learned potential took the relaxation's first steps, and DFT finished it."]}, "run_times": {"this_property": ["r²SCAN+U single point, 13 runs (spin-polarised): from 8 s (20 atoms, 36 k-points) to 36 s (20 atoms, 180 k-points) on 16 vCPUs, summing to 4.3 min.", "r²SCAN+U single point, 18 runs: from 7 s (20 atoms, 24 k-points, spin-polarised, light settings) to 7.1 min (40 atoms, 100 k-points, spin-polarised) on 4 vCPUs, summing to 15 min.", "r²SCAN+U search for the lowest filling of the orbitals, 4 runs (20 atoms, 18 k-points, spin-polarised, light settings): 13 s to 11 min each on 4 vCPUs, summing to 13 min.", "r²SCAN+U relaxation (20 atoms, 90 k-points, spin-polarised, 8 steps): 5 s on one H100 GPU.", "r²SCAN+U single point with band energies, 2 runs (20 atoms, 200 k-points, spin-polarised): 33 s (bands at 15 k-points) and 73 s (bands at 72 k-points) on 4 vCPUs.", "r²SCAN+U single point with band energies (20 atoms, 200 k-points, bands at 10 k-points, spin-polarised): 16 s on 16 vCPUs (Intel Xeon).", "The learned potential PET-OMat, first guess at the structure, which DFT may not use (20 atoms): 10 s on 4 vCPUs (AMD EPYC).", "r²SCAN+U single point, 10 runs (20 atoms): from 12 s (90 k-points, light settings) to 48 s (36 k-points, spin-polarised) on 4 vCPUs (AMD EPYC), summing to 5.9 min.", "r²SCAN+U single point, 24 runs (spin-polarised): from 15 s (20 atoms, 90 k-points, light settings) to 6.8 min (80 atoms, 48 k-points) on 16 vCPUs (AMD EPYC), summing to 26 min.", "r²SCAN+U relaxation, 4 runs (spin-polarised): from 29 s (20 atoms, 90 k-points, 4 steps) to 14 min (80 atoms, 3×3×3 k-mesh, 8 steps) on 16 vCPUs (AMD EPYC), summing to 16 min.", "r²SCAN+U single point with band energies, 5 runs (spin-polarised): from 15 s (20 atoms, 200 k-points, bands at 24 k-points) to 15 min (80 atoms, 48 k-points, bands at 120 k-points) on 16 vCPUs (AMD EPYC), summing to 33 min.", "The learned potential PET-OMat, relaxations of the shaken end members, with the choice of their supercell (80 atoms): 42 s on 4 vCPUs (AMD EPYC).", "icet and the learned potential PET-OMat, search for a special quasirandom structure, and its relaxation to start DFT from (80 atoms): 59 s on 4 vCPUs (AMD EPYC).", "r²SCAN+U relaxation, with its SCF unconverged (80 atoms, 3×3×3 k-mesh, spin-polarised): 30 min on 16 vCPUs (AMD EPYC).", "r²SCAN+U relaxation, unconverged (80 atoms, 3×3×3 k-mesh, spin-polarised, 6 steps): 5.7 h on 32 vCPUs (AMD EPYC).", "HSE06 single point with band energies (80 atoms, 8 k-points, bands at 3 k-points, spin-polarised): 10 min on 32 vCPUs (AMD EPYC).", "Together these used 219 vCPU-hours and 5 s of an H100.", "Its runs, timed or not, include those on its pure end members."]}}